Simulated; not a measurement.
{"formula": "Pb3Zn3(TeO6)(PO4)2", "space_group": "P321", "property": "electric field gradients and quadrupole couplings", "method": {"name": "r²SCAN", "program": "dft", "known_error": "In our tests on 74 crystals, 83 quadrupole couplings of various elements lay typically 10% from the measured ones, and within 25% four times in five, though small ones can be far off."}, "notes": ["The gradients are for atoms at rest. Vzz is the tensor's principal value of largest size. A coupling is the size of eQVzz/h, for the isotope's tabulated quadrupole moment Q (Stone, IAEA, INDC(NDS)-0833, 2021). A site's number counts its element's sites in the structure's order.", "Spin–orbit coupling is left out, which can move the gradients at and beside Pb and Te. In our tests it moved some heavy elements' by next to nothing, and Bi's in Bi₂Se₃ by over half.", "We haven't compared a gradient at Pb with measurement, so the known error doesn't cover it.", "The remaining notes are on the crystal's structure and ground state.", "The gap in r²SCAN is typically 20 to 30% too narrow, by our tests.", "With spin–orbit coupling a gap in r²SCAN is usually too narrow, so it needn't be nearer the real one than the gap without."], "caution": "Some of these results are doubtful; see the notes after them.", "values": {"sites": {"Pb": {"Vzz_1e21_V_per_m2": -31.0, "asymmetry": 0.45}, "Zn": {"Vzz_1e21_V_per_m2": -5.39, "asymmetry": 0.61, "Vzz_axis": "at 25° to its shortest bond (to O)", "isotope": "67Zn", "quadrupole_coupling_size_MHz": 15.9, "highest_NQR_line_MHz": 4.49}, "P": {"Vzz_1e21_V_per_m2": -1.69, "asymmetry": 0.0}, "Te": {"Vzz_1e21_V_per_m2": 0.171, "asymmetry": 0.0}, "O1": {"Vzz_1e21_V_per_m2": 7.51, "asymmetry": 0.0, "isotope": "17O", "quadrupole_coupling_size_MHz": 4.65, "highest_NQR_line_MHz": 1.39}, "O2": {"Vzz_1e21_V_per_m2": 9.69, "asymmetry": 0.86, "isotope": "17O", "quadrupole_coupling_size_MHz": 6.0, "highest_NQR_line_MHz": 1.62}, "O3": {"Vzz_1e21_V_per_m2": 8.43, "asymmetry": 0.43, "isotope": "17O", "quadrupole_coupling_size_MHz": 5.22, "highest_NQR_line_MHz": 1.51}}}, "structure": {"cell": {"a": 8.402, "c": 5.195}, "sites": [["Pb", "3e", 0.4063, 0, 0], ["Zn", "3f", 0.7506, 0, 0.5], ["P", "2d", "1/3", "2/3", 0.4526], ["Te", "1a", 0, 0, 0], ["O", "2d", "1/3", "2/3", 0.7458], ["O", "6g", 0.0923, 0.2165, 0.7883], ["O", "6g", 0.2007, 0.7269, 0.3382]], "relaxed_in": "r²SCAN", "starting_structure": "a measured one from the Crystallography Open Database"}, "ground_state": {"method": "r²SCAN", "program": "dft", "energy_above_hull_meV_per_atom": 0, "magnetic_order": "none"}, "notes_on_the_results": {"notes": ["Where the asymmetry is near 1, Vzz's sign and axis say little."]}, "run_times": {"this_property": ["r²SCAN single point with electric field gradients (23 atoms, 175 k-points): 34 s on 4 vCPUs (AMD EPYC)."]}}